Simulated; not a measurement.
{"formula": "Ni5ZnGa4", "space_group": "P4/mmm", "property": "electric field gradients and quadrupole couplings", "method": {"name": "r²SCAN", "program": "our DFT code", "known_error": "In our tests on 74 crystals, 83 quadrupole couplings of various elements lay typically 10% from the measured ones, and within 25% four times in five, though small ones can be far off."}, "notes": ["The gradients are for atoms at rest. Vzz is the tensor's principal value of largest size. A coupling is the size of eQVzz/h, for the isotope's tabulated quadrupole moment Q (Stone, IAEA, INDC(NDS)-0833, 2021). A site's number counts its element's sites in the structure's order."], "caution": "Some of these results are doubtful; see the notes after them.", "values": {"sites": {"Ni1": {"Vzz_1e21_V_per_m2": null}, "Ni2": {"Vzz_1e21_V_per_m2": null}, "Ni3": {"Vzz_1e21_V_per_m2": -0.2, "asymmetry": 0.0, "isotope": "61Ni", "quadrupole_coupling_size_MHz": 0.784, "highest_NQR_line_MHz": 0.392}, "Zn": {"Vzz_1e21_V_per_m2": 0.61, "asymmetry": 0.0, "isotope": "67Zn", "quadrupole_coupling_size_MHz": 1.81, "highest_NQR_line_MHz": 0.544}, "Ga1": {"Vzz_1e21_V_per_m2": -0.1, "asymmetry": 0.0, "Vzz_axis": "along c", "isotope": "69Ga", "quadrupole_coupling_size_MHz": 0.428, "highest_NQR_line_MHz": 0.214}, "Ga2": {"Vzz_1e21_V_per_m2": -0.25, "asymmetry": 0.0, "Vzz_axis": "along c", "isotope": "69Ga", "quadrupole_coupling_size_MHz": 1.04, "highest_NQR_line_MHz": 0.52}}}, "structure": {"cell": {"a": 2.879, "c": 14.295}, "sites": [["Ni", "1a", 0, 0, 0], ["Ni", "2g", 0, 0, 0.2009], ["Ni", "2g", 0, 0, 0.398], ["Zn", "1d", 0.5, 0.5, 0.5], ["Ga", "2h", 0.5, 0.5, 0.1005], ["Ga", "2h", 0.5, 0.5, 0.302]], "relaxed_in": "r²SCAN", "starting_structure": "a calculated one from the Alexandria database"}, "ground_state": {"method": "r²SCAN", "program": "our DFT code", "energy_above_hull_meV_per_atom": 34, "magnetic_order": "none"}, "notes_on_the_results": {"notes": ["In 10²¹ V/m², Vzz comes out as −0.09 (asymmetry 0.00) at Ni1 and −0.22 (asymmetry 0.00) at Ni2. That isn't given as a value, since it changes much with the k-points.", "At Ga1, a coarser mesh of k-points changes the gradient by 13%.", "At Ga2, a coarser mesh of k-points changes the gradient by 6%.", "By Löwdin's projections, Ga1's p orbital along the axis of Vzz holds 0.83 electrons, and the two across it 0.82 each on average; Ga2's p orbital along the axis of Vzz holds 0.93 electrons, and the two across it 0.83 each on average. These counts move charge from anions to cations, so they compare only between sites with like neighbours, and to about 0.03 electron. In our tests an imbalance of under 0.2 electron followed the gradient poorly.", "The gradient at Ni3 is less sure than the known error says. In our repeats of gradients over 0.3 × 10²¹ V/m² that passed our other checks, our DFT code's and VASP's sizes differed by over a quarter at 17 of 48 sites of Ni and 12 of 44 of Ir, against 4% of all others.", "At Ni3 and Zn, a coarser mesh of k-points may change the gradient by up to a quarter, or by 0.04 × 10²¹ V/m² where it is small."]}, "run_times": {"this_property": ["Our DFT code, r²SCAN single point with electric field gradients (10 atoms, 3,136 k-points): 34 s on 16 vCPUs (AMD EPYC).", "Our DFT code, r²SCAN single point with electric field gradients (10 atoms, 1,452 k-points): 42 s on 4 vCPUs (AMD EPYC).", "Our DFT code, r²SCAN single point (10 atoms, 864 k-points): 40 s on 4 vCPUs (AMD EPYC).", "Together these used 15 vCPU-minutes."]}}